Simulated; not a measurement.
{"formula": "SrAu2GeS4", "space_group": "I222", "property": "band gap under pressure", "method": {"name": "r²SCAN+rVV10, from cells of slightly less and more volume with the shape and atoms relaxed, at 0 K", "program": "dft", "known_error": "In our tests of r²SCAN on nine mostly stiff crystals without moments, the gap's dE/d ln V was on average 1.0 eV from the measured one and its dE/dP 7 meV per GPa, though a soft crystal's error per GPa can be many times that."}, "notes": ["The slopes leave out spin–orbit coupling, which can change them."], "caution": "The crystal's structure or ground state is in some doubt; see the notes after the results.", "values": {"gap_slope_with_pressure_meV_per_GPa": -179, "gap_slope_with_log_volume_eV": 5.99, "least_direct_gap_slope_with_log_volume_eV": 5.84, "hydrostatic_bulk_modulus_GPa": 33.5}, "structure": {"cell": {"a": 6.351, "b": 7.498, "c": 7.934}, "sites": [["Sr", "2a", 0, 0, 0], ["Au", "4h", 0.5, 0.3054, 0], ["Ge", "2d", 0, 0.5, 0], ["S", "8k", 0.1982, 0.3243, 0.1648]], "relaxed_in": "r²SCAN+rVV10", "starting_structure": "a calculated one from the Alexandria database"}, "ground_state": {"method": "r²SCAN+rVV10", "program": "dft", "energy_above_hull_meV_per_atom": 25, "band_gap_eV": 0.97, "band_gap_with_spin_orbit_eV": 0.92, "magnetic_order": "none"}, "notes_on_the_results": {"notes": ["With 2% less and more volume (steps of 0.02 in ln V), and the shape and atoms relaxed, the pressure changes by +0.71 and −0.63 GPa, which is a bulk modulus of 33.5 GPa. Each 1% of volume changes a by 0.06%, b by 0.27% and c by 0.67%.", "The r²SCAN+rVV10 gap changes by −124 meV when squeezed and by +116 meV when stretched, so dE/d ln V is 5.99 eV and dE/dP is −178.8 meV per GPa.", "The least direct gap changes by −121 meV when squeezed and by +113 meV when stretched, so its dE/d ln V is 5.84 eV and its dE/dP is −174.4 meV per GPa.", "The remaining notes are on the crystal's structure and ground state.", "At its size, the gap in r²SCAN+rVV10 is typically 20 to 40% too narrow, by our tests, and can be under half the real one."]}, "run_times": {"this_property": ["r²SCAN+rVV10 relaxation in a fixed cell, 6 runs (8 atoms, 6×6×6 k-mesh): from 8 s (1 step) to 22 s (4 steps) on 16 vCPUs (AMD EPYC), summing to 92 s.", "r²SCAN+rVV10 single point with band energies, 3 runs (8 atoms): from 15 s (45 k-points, bands at 37 k-points) to 21 s (5×5×5 k-mesh, bands at 37 k-points) on 4 vCPUs (AMD EPYC), summing to 53 s.", "Together these used 28 vCPU-minutes."]}}